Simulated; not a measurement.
{"subject": "SiGe with Sn on 3.7% of the Si sites (8.7×10²⁰ cm⁻³)", "series": ["Dopants on 3.7% of the Si sites of SiGe (8.7×10²⁰ cm⁻³)", "Sn on Si in SiGe"], "host": {"name": "SiGe", "space_group": "F-43m", "conventional_vectors_ang": {"a": [5.547, 0.0, 0.0], "b": [0.0, 5.547, 0.0], "c": [0.0, 0.0, 5.547]}, "about": "Its lattice was relaxed beforehand in our DFT code, with r²SCAN. It's an ordered model of an alloy whose real crystals are usually disordered.", "conduction_edge_at": "0.83 of the way from Γ to X", "valence_edge_at": "Γ"}, "cell": {"about": "One neutral dopant in a periodic cell with the undoped lattice, so the dopants form an ordered array, all of them substitutional, with no pairs, clusters or compensating defects. It doesn't show whether so much can be dissolved, or how much of it would be active in a real sample. In particular, one neutral dopant can't form a negative DX centre by taking another's electron.", "formula": "Ge27Si26Sn", "nearest_dopants_apart_ang": 11.8, "vectors_ang": [[0.0, 8.32, 8.32], [8.32, 0.0, 8.32], [8.32, 8.32, 0.0]]}, "structure": {"method": "r²SCAN in VASP 6.6.1 (our patched build), on a k-mesh of 3×3×3, through Γ, with our own optimiser. PBEsol first relaxed 6 starts with no symmetry in a cell of 64 atoms: the dopant on its site, with its neighbours moved out or in, with a bond broken in either of two ways, and shaken. r²SCAN then relaxed the lowest few there, each with the symmetry that it nearly had, and the best once more with no symmetry and a bond stretched. The lowest, and up to three others that might be lower at this concentration, were then relaxed in this cell. A form with less symmetry is taken only if it's lower by about 0.03 eV. In r²SCAN, a dopant whose valence differs from the replaced atom's began with a moment, and unless one is given lost it, or was lower without it. A hybrid's own relaxation, which wasn't run, might trap a carrier that this leaves free.", "site": "Si site, beside 4 Ge", "point_group": "-43m", "keeps_the_site's_symmetry": true, "dopant's_move_ang": 0.0, "bonds_ang": ["Ge 2.554", "Ge 2.554", "Ge 2.554", "Ge 2.554"], "the_replaced_atom's_bonds_ang": ["Ge 2.402", "Ge 2.402", "Ge 2.402", "Ge 2.402"], "atoms_near_the_dopant_ang": ["Sn 0.000 0.000 0.000", "Ge -1.475 1.475 1.475", "Ge 1.475 -1.475 1.475", "Ge 1.475 1.475 -1.475", "Ge -1.475 -1.475 -1.475", "Si 2.791 2.791 -0.002", "Si -2.791 -2.791 -0.002", "Si 2.791 -0.002 2.791", "Si 0.002 -2.791 2.791", "Si -2.791 -0.002 -2.791", "Si 0.002 2.791 -2.791", "Si -0.002 2.791 2.791", "Si -2.791 0.002 2.791", "Si -2.791 2.791 0.002", "Si -0.002 -2.791 -2.791", "Si 2.791 0.002 -2.791", "Si 2.791 -2.791 0.002"]}, "lattice_strain": {"method": "r²SCAN in VASP 6.6.1 (our patched build): the doped cell's stress, less the undoped cell's and corrected for the plane waves' cutoff and the forces left on its atoms, over the host's stiffness. This is the strain that would free the cell, to first order, averaged over the dopant's orientations. It includes the free carriers' own effect. The bands below are at the undoped lattice, and the gap's further change is the undoped host's under this strain, in r²SCAN.", "known_error": "Against measured lattices, for 17 dopants in Si, Ge, diamond, GaAs, GaSb and two oxides, the median error in the strain over the dopants' density was 0.25 Å³, or 9%, with every sign right, which passed our check. In those oxides, Nb's in SrTiO₃ was 1% too large, and Sn's in In₂O₃ 37% too small. It has no layered host.", "mean_linear_strain_percent": 0.368, "linear_strain_over_the_dopants'_density_ang3": 4.23, "gap's_further_change_eV": 0.017}, "bands": {"method": "Each method is a self-consistent run in VASP 6.6.1 (our patched build) on the structure above, with a Gaussian smearing of 0.08 eV and no spin–orbit coupling. Our own script unfolds its orbitals by projecting them on the host's Bloch states. A doped cell's band edge is where most of the weight of the host's edge state has gone, so the dopant's own states may lie in the gap beyond it. Where the dopant splits degenerate states, an edge or valley is the mean of those that fold onto one k-point of the cell. Changes are from the same cell with no dopant, and an edge's own shift is against the mean potential at the cores of the host's atoms beyond the dopant's neighbours. A share on an atom is that of the weight within all the atoms' spheres. Carriers count as free where over half of their orbital (or 35%, if that gives a whole number of them) lies on the host's few states nearest the edge, or nearly all on its nearest dozen, and the edge itself holds some. Two filled orbitals that share one such state evenly count as one. The plane waves reach 330 eV, with the PAW files Ge_GW, Si_GW and Sn_d. The array folds host states near the conduction edge onto each other, and the dopant's self-consistent potential mixes them. The scattering potential is the root-mean-square matrix element between those that first become nearly level, about 0.12 eV from the edge and 1.07 Å⁻¹ apart, times the cell's volume. Where a second band is nearly level at the same wavevector, the mean includes the element with it too, which may be zero by symmetry. In the Born approximation the rate of scattering between them goes as its square. It isn't a mobility, and says nothing of scattering between other states. It's left out where the dopant mixes them strongly with further levels.", "known_error": "For 11 isovalent dopants in tetrahedral hosts and In₂O₃, HSE06's change of gap, with the lattice free, always had the measured sign, and a median error of 0.02 eV, or 18% (15 to 34% in the meta-GGAs). It missed our check on the differences between one host's dopants. In our tests on F in ZnO and Al in Si, a cutoff of 620 eV with finer grids moved the meta-GGAs' change of gap, Fermi level and mass by at most 1%. For Al in 54 atoms of Si, a finer k-mesh moved HSE06's by 3%, 1% and under 1%. The array's shape matters. For 147 dopants in two shapes of cell, scaled to one concentration, r²SCAN's change of gap differed by a median of 0.012 eV (28% of it), and for one in ten by over 0.04 eV, or more than its own size.", "HSE06, a screened hybrid": {"k_mesh": "2×2×2, through Γ", "spin": "It was run without spin.", "outcome": "It gives no free carriers.", "undoped_gap_eV": 1.1, "gap_change_eV": -0.053, "conduction_edge": {"shift_eV": 0.002, "weight_kept_percent": 99, "on_the_dopant_percent": 2.1}, "valence_edge": {"shift_eV": 0.055, "weight_kept_percent": 97, "on_the_dopant_percent": 4.9}, "gap_between_the_cell's_filled_and_empty_bands_at_the_k_points_run_eV": 1.047, "next_valleys": [{"band": "conduction", "at": "L", "from_the_edge_when_undoped_eV": 0.43, "change_eV": 0.014}], "conduction_band_at_the_level_that_one_electron_for_each_dopant_would_reach": {"slope_over_the_undoped_band's": 1.01, "at_each_pair_of_k_points": [1.01, 1.01, 1.0, 1.0], "with_only_the_seven_nearest_put_down_to_the_array": 1.0, "with_the_array's_own_slowing": 1.0, "weight_kept_percent": 99, "on_the_dopant_percent": 1.8, "mostly_in_its_shell": "p", "on_the_replaced_atom_when_undoped_percent": 1.7}, "scattering_potential_for_electrons_eV_ang3": 8.0}, "r²SCAN, a meta-GGA": {"k_mesh": "6×6×6, through Γ", "spin": "It was run without spin.", "outcome": "It gives no free carriers.", "undoped_gap_eV": 0.774, "gap_change_eV": -0.049, "conduction_edge": {"shift_eV": 0.003, "weight_kept_percent": 99, "on_the_dopant_percent": 2.0}, "valence_edge": {"shift_eV": 0.052, "weight_kept_percent": 97, "on_the_dopant_percent": 4.8}, "gap_between_the_cell's_filled_and_empty_bands_at_the_k_points_run_eV": 0.725, "next_valleys": [{"band": "conduction", "at": "L", "from_the_edge_when_undoped_eV": 0.421, "change_eV": 0.011}], "conduction_band_at_the_level_that_one_electron_for_each_dopant_would_reach": {"slope_over_the_undoped_band's": 1.0, "at_each_pair_of_k_points": [1.01, 1.0, 1.0, 1.0], "with_only_the_seven_nearest_put_down_to_the_array": 1.0, "with_the_array's_own_slowing": 1.0, "weight_kept_percent": 99, "on_the_dopant_percent": 1.7, "mostly_in_its_shell": "p", "on_the_replaced_atom_when_undoped_percent": 1.7}, "scattering_potential_for_electrons_eV_ang3": 9.0}, "TASK, a meta-GGA made for band gaps": {"k_mesh": "6×6×6, through Γ", "spin": "It was run without spin.", "outcome": "It gives no free carriers.", "undoped_gap_eV": 1.105, "gap_change_eV": -0.053, "conduction_edge": {"shift_eV": 0.002, "weight_kept_percent": 98, "on_the_dopant_percent": 1.9}, "valence_edge": {"shift_eV": 0.055, "weight_kept_percent": 97, "on_the_dopant_percent": 4.6}, "gap_between_the_cell's_filled_and_empty_bands_at_the_k_points_run_eV": 1.053, "next_valleys": [{"band": "conduction", "at": "L", "from_the_edge_when_undoped_eV": 0.541, "change_eV": 0.006}], "conduction_band_at_the_level_that_one_electron_for_each_dopant_would_reach": {"slope_over_the_undoped_band's": 1.0, "at_each_pair_of_k_points": [0.99, 1.0, 1.0, 1.0], "with_only_the_seven_nearest_put_down_to_the_array": 1.0, "with_the_array's_own_slowing": 1.0, "weight_kept_percent": 99, "on_the_dopant_percent": 1.6, "mostly_in_its_shell": "p", "on_the_replaced_atom_when_undoped_percent": 1.7}, "scattering_potential_for_electrons_eV_ang3": 13.0}, "LAK, a meta-GGA made for gaps and bonding": {"k_mesh": "6×6×6, through Γ", "spin": "It was run without spin.", "outcome": "It gives no free carriers.", "undoped_gap_eV": 1.111, "gap_change_eV": -0.061, "conduction_edge": {"shift_eV": 0.003, "weight_kept_percent": 99, "on_the_dopant_percent": 2.0}, "valence_edge": {"shift_eV": 0.064, "weight_kept_percent": 96, "on_the_dopant_percent": 5.5}, "gap_between_the_cell's_filled_and_empty_bands_at_the_k_points_run_eV": 1.05, "next_valleys": [{"band": "conduction", "at": "L", "from_the_edge_when_undoped_eV": 0.451, "change_eV": 0.01}], "conduction_band_at_the_level_that_one_electron_for_each_dopant_would_reach": {"slope_over_the_undoped_band's": 1.0, "at_each_pair_of_k_points": [1.01, 1.0, 1.0, 1.0], "with_only_the_seven_nearest_put_down_to_the_array": 1.0, "with_the_array's_own_slowing": 1.0, "weight_kept_percent": 99, "on_the_dopant_percent": 1.8, "mostly_in_its_shell": "p", "on_the_replaced_atom_when_undoped_percent": 1.7}, "scattering_potential_for_electrons_eV_ang3": 10.0}, "agreement": "The methods agree on the number of free carriers. At the undoped lattice the gap narrows in HSE06, r²SCAN, TASK and LAK."}, "run_times": ["PBEsol relaxation of a doped cell in VASP, 6 runs (64 atoms): 158 to 366 s each on 8 vCPUs (AMD EPYC, Intel Xeon).", "r²SCAN relaxation of a doped cell in VASP (64 atoms): 230 s on 16 vCPUs (AMD EPYC).", "r²SCAN relaxation of a doped cell in VASP (64 atoms): 1,050 s on 32 vCPUs (AMD EPYC).", "r²SCAN relaxation of a doped cell in VASP (54 atoms): 403 s on 8 vCPUs (Intel Xeon).", "r²SCAN stress of the doped cell in VASP (54 atoms): 937 s on 16 vCPUs (AMD EPYC).", "r²SCAN stress of the undoped cell in VASP (54 atoms): 821 s on 16 vCPUs (AMD EPYC).", "r²SCAN bands of the doped cell in VASP (54 atoms): 954 s on 16 vCPUs (AMD EPYC).", "r²SCAN bands of the undoped cell in VASP (54 atoms): 1,345 s on 16 vCPUs (Intel Xeon).", "TASK bands of the doped cell in VASP (54 atoms): 574 s on 16 vCPUs (AMD EPYC).", "TASK bands of the undoped cell in VASP (54 atoms): 655 s on 16 vCPUs (Intel Xeon).", "LAK bands of the doped cell in VASP (54 atoms): 843 s on 16 vCPUs (AMD EPYC).", "LAK bands of the undoped cell in VASP (54 atoms): 825 s on 16 vCPUs (AMD EPYC).", "HSE06 bands of the doped cell in VASP (54 atoms): 1,205 s on 32 vCPUs (Intel Xeon).", "HSE06 bands of the undoped cell in VASP (54 atoms): 1,030 s on 32 vCPUs (Intel Xeon)."]}